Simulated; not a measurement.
{"formula": "SrPdZn2Ge", "space_group": "Imm2", "property": "orbital make-up of the electronic states", "method": {"name": "r²SCAN, with Löwdin's projections of the states", "program": "our DFT code", "known_error": "In our tests on 61 crystals, our DFT code and VASP agreed within 0.05 eV on a centre and 1 point on a share nine times in ten, but another choice of orbitals often changes a share by 10 to 60% of itself, and typically moves a centre by 0.1 eV, or by 0.3 for an early metal's d and 0.7 for a metal's p."}, "notes": ["Our DFT code projects the states on free atoms' orbitals, made orthogonal by Löwdin's method, and our own script averages over energy, so counts and shares are approximate.", "A shell's centre is the mean energy of the middle 80% of its filled states, over all its element's atoms, and its marks are the means around their 10% and 90% points. Its count includes its share of the bonds, so a formally empty shell has one too.", "In our tests against measurement (in arXiv:1505.05245 and arXiv:2007.11150), r²SCAN put the d states of Zn and Cd 1.6 to 3.2 eV too high.", "Energies are from the Fermi level, and states are counted down to −12 eV, or −17 for Zn 3d, Ge 4s and Ge 4p. A shell may have gaps between its marks, so its centre is a mean and needn't be a level. Weight in a distant band can pull a mark far out, and the centre too.", "Densities of states are of both spins, and are converged to about 5%, except beside narrow peaks and in dips. Those at the Fermi level are averaged over about 0.1 eV, so beside a steep edge they take in its tail.", "The rest of the states lies in shells that aren't named, such as most elements' outer s, or in no orbital, as between the atoms. Most metals' empty p shells aren't projected on, so their neighbours' counts and shares take in part of that weight.", "The empty d shell of Sr is projected on for the shares, and not for the counts.", "The d shell of Sr is wide enough to take in part of the neighbours' states, so its weight at the Fermi level can be too high."], "structure": {"cell": {"a": 4.378, "b": 4.478, "c": 10.152}, "sites": [["Sr", "2a", 0, 0, 0], ["Pd", "2b", 0, 0.5, 0.2596], ["Zn", "2a", 0, 0, 0.6273], ["Zn", "2b", 0, 0.5, 0.7498], ["Ge", "2a", 0, 0, 0.3744]], "relaxed_in": "r²SCAN", "starting_structure": "a calculated one from the Alexandria database"}, "values": {"filled_shells": {"Pd 4d": {"electrons_per_atom": 9.5, "centre_eV": -3.1, "lower_mark_eV": -4.4, "upper_mark_eV": -1.7}, "Zn 3d": {"electrons_per_atom": 10.0, "centre_eV": -7.45, "lower_mark_eV": -7.8, "upper_mark_eV": -7.1}, "Ge 4s": {"electrons_per_atom": 1.7, "centre_eV": -8.65, "lower_mark_eV": -9.9, "upper_mark_eV": -2.9}, "Ge 4p": {"electrons_per_atom": 3.8, "centre_eV": -2.68, "lower_mark_eV": -5.7, "upper_mark_eV": -0.5}}, "states_at_the_fermi_level_per_eV_per_atom": 0.4, "mean_states_per_eV_per_atom_in_ranges_from_the_fermi_level": {"−1.5 to 0 eV": 0.48, "−0.3 to 0 eV": 0.37, "0 to 0.3 eV": 0.42, "0 to 1.5 eV": 0.35}, "shares_at_the_fermi_level_percent": {"Ge 4p": 30, "Sr 4d": 27, "Pd 4d": 14, "Ge 4s": 2, "Zn 3d": 1, "the rest": 26}, "states_at_the_fermi_level_per_eV_per_atom_of_its_element": {"Sr 4d": 0.53, "Pd 4d": 0.28, "Zn 3d": 0.011, "Ge 4s": 0.042, "Ge 4p": 0.6}}, "ground_state": {"method": "r²SCAN", "program": "our DFT code", "energy_above_hull_meV_per_atom": 114, "magnetic_order": "none"}, "notes_on_the_results": {"notes": ["Within 1.5 eV of the Fermi level the density of states, per eV and atom and averaged over about 0.1 eV, is highest (0.68) at −1.20 eV. It stays above half of that from −1.83 to +0.47 eV, which reaches beyond those 1.5 eV. Within 1.5 eV of the Fermi level it is lowest (0.30) at the upper end of that range."]}, "run_times": {"this_property": ["Our DFT code, r²SCAN single point with density of states, 2 runs (5 atoms, 9×9×9 k-mesh, 16×16×16 k-mesh for the density of states): 37 to 45 s each on 16 vCPUs (Intel Xeon).", "Of these, the runs added for the analysis of the shells (methods run: r²SCAN) used 12 vCPU-minutes.", "Of these, the runs added for the analysis of the Fermi level (methods run: r²SCAN) used 9.9 vCPU-minutes.", "A calculation may also rest on runs that weren't added for it."]}}